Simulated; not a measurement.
{"material": "amorphous B₀.₅Sc₀.₅O₀.₉₁N₀.₃₉ on GaN", "family": "amorphous insulators on GaN and silicon carbide", "design": {"channel": "GaN", "host": "Sc", "guest": "B", "share": 0.5, "nitrogen": 0.3}, "what": "one cell of amorphous B₀.₅Sc₀.₅O₀.₉₁N₀.₃₉", "formula": "Sc26B26N20O48", "method": "Quenched from the melt with the learned potential PET-MAD, which also gave the vibrations, and relaxed with its cell in r²SCAN (our DFT code). The gap with vibrations is from one snapshot, so its difference from the gap at rest is noisy. A gap is at Γ. It passes over one filled level for every 20 anions, and up to as many empty ones that are spread over fewer than ten atoms. The optical permittivity is from r²SCAN in VASP.", "check_against_measurements": {"summary": "Barriers for holes were compared with 18 photoemission values from three groups, mostly of simple oxides on GaN. A change of insulator within one group's values was 0.63 eV off, against 1.03 eV for predicting no change, but among the metal oxides alone it was hardly better than predicting no change. Barriers for electrons failed the same check (1.6 eV off, no better than no change), and oxynitrides, the interface's own dipole and the other properties are unchecked.", "properties": {"barrier for holes": {"bar": "missed, with an error in a change of 0.63 eV, where 0.5 was allowed and predicting no change gives 1.03", "least_change_taken_as_resolved": "0.65 eV"}}, "failed": {"barrier for electrons": "an error in a change of 1.63 eV, against a bar of 0.50 and 1.60 for predicting no change"}}, "known_limit": "Against 12 measured cases on GaN and SiC, ten of this method's conduction edges were within about 0.8 eV, as often high as low. MgO's was about 3 eV too low, and that of an oxide of Al and Ti 1.5 eV too high. So a change in the barrier for electrons between insulators was no better than predicting none.", "caveats": ["By our own rule, a cell is partly crystallised if its cations' strongest Bragg peak is over half a perfect crystal's. Glassy ones have 0.15 to 0.4 of it, and some lie between.", "The hybrid's gaps of these glasses can miss those of real films by about 2 eV either way. Silica's is 9.9 eV against a measured 8.9 (Afanas'ev and Stesmans, 2000), and MgO's barriers on GaN are 2.3 eV for holes and 0.1 for electrons, against a measured 1.2 and 2.8 (Supardan and colleagues, 2019)."], "quench_ps": 14.1, "partly_crystallised": false, "density_g_cm3": 2.79, "optical_permittivity_zz": 3.544, "gap_ev": {"r2scan": 3.677, "hse06": 4.76, "dielectric_dependent_pbe0": 5.822, "dielectric_dependent_pbe0_with_vibrations": 5.509}, "cations": {"B": {"anions_around": 2.808, "median_bond_angstrom": 1.397}, "Sc": {"anions_around": 5.885, "median_bond_angstrom": 2.139}}, "largest_force_left_ev_angstrom": 0.048, "structure_from_learned_potential": {"lattice_angstrom": [[11.406, 0.0, 0.0], [0.0, 11.406, 0.0], [0.0, 0.0, 11.406]], "sites_fractional": [["Sc", 0.6374, 0.8182, 0.0293], ["B", 0.1046, 0.1294, 0.3463], ["Sc", 0.3395, 0.2366, 0.832], ["B", 0.8363, 0.001, 0.8385], ["Sc", 0.4567, 0.1264, 0.0581], ["O", 0.664, 0.6256, 0.496], ["O", 0.6268, 0.1568, 0.0035], ["O", 0.2401, 0.0784, 0.1081], ["O", 0.0729, 0.8914, 0.5935], ["Sc", 0.9407, 0.865, 0.9721], ["N", 0.7892, 0.3935, 0.7024], ["B", 0.2688, 0.545, 0.1581], ["O", 0.882, 0.4919, 0.8854], ["N", 0.548, 0.4324, 0.3223], ["Sc", 0.6777, 0.0072, 0.6028], ["B", 0.8279, 0.8687, 0.4255], ["O", 0.8748, 0.7815, 0.4977], ["B", 0.0721, 0.5264, 0.1287], ["N", 0.3691, 0.4912, 0.141], ["Sc", 0.3933, 0.9809, 0.7181], ["N", 0.266, 0.6561, 0.7553], ["N", 0.1646, 0.5988, 0.1752], ["N", 0.7906, 0.8318, 0.3132], ["Sc", 0.8179, 0.6692, 0.8321], ["O", 0.5035, 0.5659, 0.6444], ["N", 0.0593, 0.114, 0.4652], ["Sc", 0.9798, 0.7456, 0.6387], ["O", 0.893, 0.5037, 0.4279], ["Sc", 0.5128, 0.7107, 0.5377], ["N", 0.8973, 0.9476, 0.1495], ["O", 0.5232, 0.3048, 0.8044], ["O", 0.8208, 0.9998, 0.7186], ["Sc", 0.6255, 0.3224, 0.9586], ["O", 0.2766, 0.3875, 0.7312], ["O", 0.3203, 0.8148, 0.1238], ["O", 0.3925, 0.8005, 0.6581], ["N", 0.039, 0.1687, 0.2489], ["O", 0.8435, 0.2916, 0.8816], ["B", 0.936, 0.2348, 0.2339], ["Sc", 0.3863, 0.1029, 0.4232], ["O", 0.4511, 0.1522, 0.6916], ["Sc", 0.5244, 0.5929, 0.2296], ["Sc", 0.1802, 0.949, 0.4647], ["B", 0.6022, 0.8246, 0.7778], ["B", 0.5446, 0.2205, 0.7176], ["Sc", 0.681, 0.5607, 0.6574], ["B", 0.437, 0.8447, 0.1276], ["B", 0.2843, 0.0965, 0.2199], ["Sc", 0.1758, 0.7792, 0.2163], ["O", 0.9627, 0.1811, 0.6382], ["O", 0.7421, 0.4006, 0.0757], ["O", 0.8568, 0.6098, 0.6692], ["O", 0.4385, 0.6949, 0.3741], ["B", 0.3783, 0.3851, 0.0654], ["O", 0.2567, 0.8016, 0.3732], ["N", 0.0767, 0.2495, 0.9738], ["B", 0.1642, 0.3277, 0.017], ["B", 0.6306, 0.1272, 0.3501], ["O", 0.7575, 0.9452, 0.9155], ["O", 0.6656, 0.5533, 0.856], ["O", 0.7158, 0.5731, 0.2452], ["N", 0.2233, 0.0827, 0.3297], ["B", 0.8399, 0.3985, 0.823], ["B", 0.929, 0.3878, 0.3977], ["O", 0.4667, 0.5294, 0.9115], ["B", 0.5744, 0.5716, 0.9342], ["B", 0.1787, 0.6272, 0.6817], ["N", 0.6595, 0.2035, 0.6617], ["O", 0.3629, 0.077, 0.9013], ["O", 0.1028, 0.4149, 0.0878], ["O", 0.4852, 0.3245, 0.0609], ["Sc", 0.9675, 0.4703, 0.6072], ["O", 0.6035, 0.61, 0.0467], ["Sc", 0.9289, 0.3621, 0.0347], ["O", 0.0492, 0.8746, 0.2912], ["B", 0.3784, 0.8037, 0.3699], ["B", 0.0091, 0.2142, 0.5258], ["N", 0.8879, 0.337, 0.2883], ["Sc", 0.9523, 0.0146, 0.5833], ["Sc", 0.0482, 0.1027, 0.0767], ["O", 0.8833, 0.2044, 0.1198], ["O", 0.2906, 0.8633, 0.8248], ["B", 0.1697, 0.3309, 0.7327], ["O", 0.5984, 0.868, 0.5075], ["B", 0.0122, 0.9074, 0.182], ["B", 0.7924, 0.9069, 0.2134], ["O", 0.5553, 0.7915, 0.8821], ["B", 0.5416, 0.9367, 0.4269], ["N", 0.4352, 0.9145, 0.3703], ["B", 0.7327, 0.2922, 0.6776], ["O", 0.5213, 0.7712, 0.1641], ["O", 0.311, 0.0156, 0.5611], ["N", 0.9911, 0.3317, 0.4896], ["O", 0.9525, 0.7784, 0.816], ["Sc", 0.7956, 0.6523, 0.3899], ["O", 0.4231, 0.2811, 0.4356], ["O", 0.4621, 0.9434, 0.0623], ["Sc", 0.2731, 0.9357, 0.9938], ["O", 0.0608, 0.3777, 0.7351], ["O", 0.5725, 0.9353, 0.7311], ["O", 0.1802, 0.2107, 0.7541], ["N", 0.0928, 0.8916, 0.0777], ["Sc", 0.7812, 0.5779, 0.0852], ["O", 0.4007, 0.1291, 0.2276], ["N", 0.0919, 0.6072, 0.6102], ["B", 0.4818, 0.3567, 0.3787], ["O", 0.6784, 0.7499, 0.7195], ["O", 0.9565, 0.5492, 0.1177], ["B", 0.316, 0.7728, 0.7471], ["O", 0.8044, 0.7346, 0.005], ["Sc", 0.7768, 0.0702, 0.0516], ["O", 0.8143, 0.9793, 0.4786], ["Sc", 0.7109, 0.3767, 0.252], ["O", 0.6726, 0.1963, 0.2756], ["Sc", 0.004, 0.2008, 0.815], ["Sc", 0.3881, 0.52, 0.761], ["N", 0.5816, 0.0616, 0.4326], ["O", 0.6926, 0.9458, 0.152], ["N", 0.9373, 0.0467, 0.903], ["N", 0.2875, 0.3276, 0.9983]]}, "structure_after_r2scan": {"lattice_angstrom": [[11.538, 0.044, 0.218], [0.044, 11.504, -0.265], [0.218, -0.265, 11.21]], "sites_fractional": [["Sc", 0.6467, 0.8434, 0.0318], ["B", 0.1099, 0.119, 0.3529], ["Sc", 0.3423, 0.2431, 0.8368], ["B", 0.8418, 0.0027, 0.8401], ["Sc", 0.4597, 0.1209, 0.0573], ["O", 0.6668, 0.6216, 0.477], ["O", 0.6305, 0.1592, 0.0255], ["O", 0.2475, 0.0741, 0.1093], ["O", 0.0673, 0.8888, 0.5919], ["Sc", 0.9393, 0.8617, 0.9659], ["N", 0.7916, 0.3898, 0.7131], ["B", 0.2614, 0.5474, 0.1589], ["O", 0.8438, 0.5148, 0.894], ["N", 0.5486, 0.4345, 0.3178], ["Sc", 0.6789, 0.0092, 0.6051], ["B", 0.8286, 0.8689, 0.4252], ["O", 0.8693, 0.7814, 0.4955], ["B", 0.0669, 0.5284, 0.1374], ["N", 0.3617, 0.4916, 0.1483], ["Sc", 0.396, 0.9885, 0.7197], ["N", 0.2569, 0.6676, 0.7259], ["N", 0.1587, 0.6056, 0.171], ["N", 0.7946, 0.8321, 0.311], ["Sc", 0.7756, 0.6838, 0.8234], ["O", 0.4997, 0.562, 0.6196], ["N", 0.0628, 0.1151, 0.4747], ["Sc", 0.9672, 0.7429, 0.6339], ["O", 0.8595, 0.4845, 0.4188], ["Sc", 0.5261, 0.7154, 0.5313], ["N", 0.8995, 0.94, 0.1456], ["O", 0.5321, 0.2966, 0.8297], ["O", 0.8183, 0.9977, 0.7209], ["Sc", 0.6219, 0.331, 0.9958], ["O", 0.281, 0.389, 0.7307], ["O", 0.3241, 0.8075, 0.1064], ["O", 0.3973, 0.8067, 0.6476], ["N", 0.0442, 0.1476, 0.255], ["O", 0.8598, 0.3103, 0.8969], ["B", 0.9469, 0.2165, 0.2406], ["Sc", 0.391, 0.1058, 0.4253], ["O", 0.4604, 0.1567, 0.6947], ["Sc", 0.5223, 0.5847, 0.2243], ["Sc", 0.1884, 0.9498, 0.4752], ["B", 0.6042, 0.8264, 0.7616], ["B", 0.5537, 0.2188, 0.7327], ["Sc", 0.6766, 0.5458, 0.6348], ["B", 0.4407, 0.8287, 0.1027], ["B", 0.2893, 0.0886, 0.2233], ["Sc", 0.1813, 0.7839, 0.2131], ["O", 0.9569, 0.1862, 0.6475], ["O", 0.7534, 0.3877, 0.1037], ["O", 0.8434, 0.6076, 0.6638], ["O", 0.4478, 0.7026, 0.362], ["B", 0.3682, 0.3822, 0.0749], ["O", 0.2663, 0.8084, 0.3672], ["N", 0.0769, 0.247, 0.9876], ["B", 0.1605, 0.3281, 0.0281], ["B", 0.6398, 0.1464, 0.3777], ["O", 0.7647, 0.9498, 0.9234], ["O", 0.6391, 0.56, 0.8169], ["O", 0.7089, 0.5833, 0.2359], ["N", 0.2284, 0.075, 0.3355], ["B", 0.8321, 0.4087, 0.8369], ["B", 0.9266, 0.3792, 0.397], ["O", 0.4436, 0.5573, 0.895], ["B", 0.5585, 0.5546, 0.9103], ["B", 0.169, 0.6323, 0.6591], ["N", 0.668, 0.1991, 0.6732], ["O", 0.3652, 0.0783, 0.8984], ["O", 0.1007, 0.4128, 0.1099], ["O", 0.4683, 0.3132, 0.0745], ["Sc", 0.9619, 0.4655, 0.624], ["O", 0.6025, 0.5294, 0.022], ["Sc", 0.9307, 0.3506, 0.0733], ["O", 0.0478, 0.8701, 0.2841], ["B", 0.3882, 0.8104, 0.3639], ["B", 0.0046, 0.2158, 0.5333], ["N", 0.909, 0.3294, 0.28], ["Sc", 0.9523, 0.0164, 0.5885], ["Sc", 0.0551, 0.093, 0.0743], ["O", 0.8934, 0.1846, 0.1286], ["O", 0.2873, 0.8671, 0.8164], ["B", 0.1747, 0.3353, 0.7369], ["O", 0.6043, 0.8754, 0.4989], ["B", 0.0138, 0.903, 0.1745], ["B", 0.7968, 0.9082, 0.216], ["O", 0.6006, 0.7883, 0.8742], ["B", 0.5481, 0.9439, 0.4229], ["N", 0.4434, 0.9197, 0.3688], ["B", 0.7415, 0.2864, 0.6896], ["O", 0.5238, 0.7506, 0.1277], ["O", 0.3124, 0.0229, 0.5682], ["N", 0.9802, 0.3308, 0.4955], ["O", 0.9249, 0.7791, 0.8074], ["Sc", 0.7989, 0.6567, 0.377], ["O", 0.4259, 0.2841, 0.4311], ["O", 0.4702, 0.9326, 0.0504], ["Sc", 0.2748, 0.932, 0.9892], ["O", 0.0666, 0.3843, 0.7411], ["O", 0.57, 0.9387, 0.7357], ["O", 0.1833, 0.2176, 0.7595], ["N", 0.0971, 0.893, 0.0676], ["Sc", 0.7807, 0.5703, 0.0703], ["O", 0.4043, 0.1208, 0.2296], ["N", 0.079, 0.6028, 0.5973], ["B", 0.4828, 0.3594, 0.3738], ["O", 0.6562, 0.75, 0.6787], ["O", 0.9511, 0.547, 0.1284], ["B", 0.3123, 0.7795, 0.7294], ["O", 0.7894, 0.7332, 0.0084], ["Sc", 0.7789, 0.0747, 0.0608], ["O", 0.8194, 0.9809, 0.4806], ["Sc", 0.7302, 0.4028, 0.2859], ["O", 0.6917, 0.2255, 0.3251], ["Sc", 0.0064, 0.21, 0.8236], ["Sc", 0.3793, 0.5321, 0.7391], ["N", 0.5825, 0.0682, 0.4392], ["O", 0.6967, 0.9574, 0.168], ["N", 0.9428, 0.0473, 0.8984], ["N", 0.2808, 0.3308, 0.0018]]}, "run_times": ["r²SCAN and HSE06 on the channel's crystal in our DFT code (4 atoms): 11 s on 16 vCPUs (Intel Xeon).", "melt, quench and vibrations of the glass with PET-MAD, 6 runs (120 atoms): 2,252 to 2,642 s each on 4 vCPUs (AMD EPYC).", "r²SCAN relaxation of the glass in our DFT code, 6 runs (120 atoms): 533 to 1,695 s each on 16 vCPUs (AMD EPYC, Intel Xeon).", "levels of the glass in our DFT code, once with HSE06 and twice with dielectric-dependent PBE0, 6 runs (120 atoms): 348 to 788 s each on 16 vCPUs (Intel Xeon).", "melt and quench of the insulator on the channel with PET-MAD, 10 runs (305 atoms): 842 to 1,966 s each on 16 vCPUs (AMD EPYC, Intel Xeon).", "r²SCAN relaxation of the stack in our DFT code, 10 runs (395 atoms): 420 to 1,782 s each on 16 vCPUs (Intel Xeon)."]}